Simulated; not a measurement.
{"material": "GaN with Zn on 16.7% of the cation sites and Ti on 16.7% of the cation sites, as a (0001) film at -2% biaxial strain", "wanted": "its permittivity, stiffness and piezoelectric constants", "series": ["GaN with 8 X on cation sites and 8 Ti on cation sites, in a cell of 48 formula units, as a film at -2% strain: the element X changes", "GaN with n Zn on cation sites and n Ti on cation sites, in a cell of 48 formula units, as a film at -2% strain: the number n changes", "GaN with 8 Zn on cation sites and 8 Ti on cation sites, in a cell of 48 formula units, as a film: the strain changes", "GaN with 8 Zn on cation sites and 8 X on cation sites, in a cell of 48 formula units, as a film at -2% strain: the element X changes"], "method": "Plane-wave PAW DFT in our DFT code, at 0 K, in a neutral periodic cell of 48 formula units, Ga32Zn8Ti8N48, with a smooth cutoff centred at 570 eV (510 in HSE06). Structures were searched with the learned potential PET-MAD, and relaxed on the forces of r²SCAN+rVV10. The cations are in one fixed quasi-random arrangement. The film is a bulk cell with no surfaces, whose plane is held at this strain from the same composition's stress-free wurtzite phase (positive is tensile). Its height is free. Values in r²SCAN, PBEsol and LDA are each relaxed again in that functional, on its own lattice. Gaps are between the last filled and the first empty level on four k-points that include Γ, after a search for lower electronic states, and HSE06's are on the r²SCAN+rVV10 structures. Optical permittivities and Born charges are by perturbation theory, on k-points that our DFT code refines. The ions' harmonic response, the stiffness and the Berry phases are by finite differences on a shifted 2×2×2 k-mesh.", "definitions": "Permittivities are relative and at fixed strain, stiffnesses are at fixed field, and piezoelectric constants are the proper ones. All are those of one domain, with no part from moving walls, hopping defects or a change of phase. Axis 3 is c, from a cation to the anion that it bonds along c, and the tensors are averaged about it. d33f = e33/C33 and e31f = e31 − e33·C13/C33 are a clamped film's, kt² = e33²/(e33² + ε₀·ε33·C33), and the sound speed is the longitudinal one at open circuit. Stiffnesses are the slopes of the stress in the strained state, and C13 is that of σ3. The effective polar frequency is that at which one vibration with all the Born charges' strength would give the ions' part of the permittivity. The shifts are means along axis 3, for a field or a strain along it, and linearity is tested only there. Coordinations are Hoppe's effective ones.", "known_errors": ["Mean errors of r²SCAN+rVV10 against measurements at room temperature, with marks that were set beforehand: undoped wurtzites' stiffness, 5% on 15 values (mark 10%); undoped wurtzites' piezoelectric constants, 17% on 6 values (mark 20%); undoped wurtzites' static permittivity, 8% on 5 values (mark 15%); d33 in wurtzite alloys other than AlScN, 57% on 4 values (mark 30%), which misses; their gain in d33, 37% on 6 changes with doping (mark 50%); wurtzites' optical permittivity, 12% on 11 values (mark 10%) and 37% on 5 changes with doping (mark 50%), which misses.", "For GaN alone, the sizes were off by these amounts: static permittivity +0 to +1% (2 values); stiffness −2 to +5% (5 values); optical permittivity +1% (1 value).", "Most alloys' measured values are films' or resonators', and laboratories differ by up to about half, so that error may not all be the method's. Strained films, GaN's piezoelectric constants and hosts other than AlN, GaN and ZnO weren't checked against measurements.", "Against denser k-meshes, in three alloys, the semilocal permittivities, stiffnesses and e33 moved by 0.2% at most, and the shears' e by under 2%.", "In 8 polar cells VASP, along our DFT code's patterns of shifts, differed on average by 12.6% in the ions' part of ε33, 1.2% in e33 and 0.3% in C33.", "In 12 nitride alloys, the standard deviation between two or three quasi-random arrangements was 0 to 8% in e33, 1 to 12% in d33f and 0 to 5% in ε33."], "phases": {"wurtzite": {"static_permittivity_33": {"r²SCAN+rVV10": 12.5, "r²SCAN": 12.63, "PBEsol": 13.41, "LDA": 12.96}, "static_permittivity_11": {"r²SCAN+rVV10": 10.92, "r²SCAN": 10.98, "PBEsol": 11.69, "LDA": 11.36}, "optical_permittivity_33": {"r²SCAN+rVV10": 6.43, "r²SCAN": 6.4, "PBEsol": 7.07, "LDA": 6.98}, "optical_permittivity_11": {"r²SCAN+rVV10": 6.11, "r²SCAN": 6.09, "PBEsol": 6.72, "LDA": 6.62}, "e33_C_per_m2": {"r²SCAN+rVV10": 0.59, "r²SCAN": 0.52, "PBEsol": 0.57, "LDA": 0.65}, "e31_C_per_m2": {"r²SCAN+rVV10": -0.59, "r²SCAN": -0.56, "PBEsol": -0.59, "LDA": -0.63}, "e15_C_per_m2": {"r²SCAN+rVV10": -0.33, "r²SCAN": -0.3, "PBEsol": -0.32, "LDA": -0.34}, "d33f_pm_per_V": {"r²SCAN+rVV10": 1.61, "r²SCAN": 1.43, "PBEsol": 1.65, "LDA": 1.75}, "e31f_C_per_m2": {"r²SCAN+rVV10": -0.79, "r²SCAN": -0.73, "PBEsol": -0.79, "LDA": -0.85}, "thickness_coupling_kt2_percent": {"r²SCAN+rVV10": 0.8, "r²SCAN": 0.7, "PBEsol": 0.8, "LDA": 1.0}, "C33_GPa": {"r²SCAN+rVV10": 366, "r²SCAN": 361, "PBEsol": 347, "LDA": 372}, "C11_GPa": {"r²SCAN+rVV10": 338, "r²SCAN": 336, "PBEsol": 319, "LDA": 339}, "C12_GPa": {"r²SCAN+rVV10": 161, "r²SCAN": 157, "PBEsol": 154, "LDA": 166}, "C13_GPa": {"r²SCAN+rVV10": 124, "r²SCAN": 119, "PBEsol": 119, "LDA": 130}, "C44_GPa": {"r²SCAN+rVV10": 73, "r²SCAN": 75, "PBEsol": 69, "LDA": 72}, "sound_speed_along_c_km_per_s": {"r²SCAN+rVV10": 7.94, "r²SCAN": 7.91, "PBEsol": 7.74, "LDA": 7.9}, "gap_eV": {"r²SCAN+rVV10": 1.44, "r²SCAN": 1.46, "PBEsol": 1.19, "LDA": 1.14, "HSE06": 2.32}, "lattice_constants_A": {"r²SCAN+rVV10": [3.145, 5.255], "r²SCAN": [3.152, 5.265], "PBEsol": [3.147, 5.261], "LDA": [3.117, 5.215]}, "what_explains_them_in_r²SCAN+rVV10": {"c_over_a": 1.671, "mean_u": 0.3721, "least_and_most_buckling_of_a_column_A": [0.61, 0.72], "volume_per_cation_site_A3": 22.51, "density_g_per_cm3": 5.855, "by_element": {"Ga": {"coordination": 3.9, "bond_A": 1.928, "bader_charge_e": 1.67, "born_charge_11_33_e": [2.72, 2.86], "shift_against_N_pm_per_MV_per_cm": 0.26, "shift_against_N_pm_per_percent_of_strain": 0.75}, "Zn": {"coordination": 3.9, "bond_A": 2.001, "bader_charge_e": 1.12, "born_charge_11_33_e": [1.87, 2.06], "shift_against_N_pm_per_MV_per_cm": 0.28, "shift_against_N_pm_per_percent_of_strain": 0.9}, "Ti": {"coordination": 3.9, "bond_A": 1.911, "bader_charge_e": 2.03, "born_charge_11_33_e": [3.63, 3.83], "shift_against_N_pm_per_MV_per_cm": 0.22, "shift_against_N_pm_per_percent_of_strain": 1.17}, "N": {"coordination": 3.9, "bond_A": 1.935, "bader_charge_e": -1.64, "born_charge_11_33_e": [-2.73, -2.89]}}, "mean_stress_in_the_plane_GPa": -7.9, "effective_polar_frequency_11_33_per_cm": [557, 522], "ions'_part_of_the_permittivity_33": {"linear": 6.07, "between fields of ±1 MV/cm": 6.07}, "with_the_ions_clamped": {"e33_C_per_m2": -1.11, "C33_GPa": 451}, "ions'_part_of_e33_C_per_m2": {"linear": 1.7, "between strains of ±0.5%": 1.7}}}}, "changes": {"from": "GaN with Zn on 16.7% of the cation sites and Ti on 16.7% of the cation sites, as a (0001) film at 0% biaxial strain", "the wurtzite phase's static permittivity along c": {"r²SCAN+rVV10": -0.64, "r²SCAN": -0.64, "PBEsol": -0.74, "LDA": -0.7, "methods_agree_on_the_sign": "yes"}, "the wurtzite phase's e33, in C/m²": {"r²SCAN+rVV10": -0.38, "r²SCAN": -0.37, "PBEsol": -0.39, "LDA": -0.4, "methods_agree_on_the_sign": "yes"}, "the wurtzite phase's d33 with its plane clamped, in pm/V": {"r²SCAN+rVV10": -1.42, "r²SCAN": -1.37, "PBEsol": -1.51, "LDA": -1.48, "methods_agree_on_the_sign": "yes"}, "the wurtzite phase's thickness coupling kt², in %": {"r²SCAN+rVV10": -1.7, "r²SCAN": -1.4, "PBEsol": -1.6, "LDA": -1.7, "methods_agree_on_the_sign": "yes"}, "the wurtzite phase's C33, in GPa": {"r²SCAN+rVV10": 46, "r²SCAN": 43, "PBEsol": 43, "LDA": 48, "methods_agree_on_the_sign": "yes"}}, "r²SCAN+rVV10_structure_of_the_wurtzite_phase": {"cell_A": [[9.436, 0.0, 0.0], [0.0, 10.895, 0.0], [0.0, 0.0, 10.51]], "fractional_positions": {"Ga": "0.9960 0.9997 0.9986; 0.1673 0.2465 0.0023; 0.0041 0.1652 0.2510; 0.9985 0.0018 0.5035; 0.1691 0.2462 0.5044; 0.0016 0.1667 0.7500; 0.1673 0.4132 0.7464; 0.9972 0.6684 0.2544; 0.1665 0.9230 0.2509; 0.0011 0.4984 0.5064; 0.9961 0.6676 0.7453; 0.1681 0.9218 0.7481; 0.3305 0.1651 0.2516; 0.4990 0.4123 0.2517; 0.4990 0.2449 0.5039; 0.3329 0.5001 0.9983; 0.5032 0.7535 0.9900; 0.5007 0.9235 0.2528; 0.5061 0.7559 0.5037; 0.4985 0.9171 0.7499; 0.8333 0.2450 0.9962; 0.6654 0.1635 0.2524; 0.6654 0.0001 0.5014; 0.8340 0.2460 0.5028; 0.6637 0.1656 0.7457; 0.8302 0.4146 0.7461; 0.6638 0.4996 0.9942; 0.8316 0.9216 0.2530; 0.6681 0.4987 0.5043; 0.8329 0.7540 0.5035; 0.6654 0.6664 0.7496; 0.8324 0.9190 0.7527", "Zn": "0.1687 0.4130 0.2545; 0.3382 0.9989 0.0000; 0.3362 0.0021 0.5042; 0.3356 0.1644 0.7491; 0.5000 0.4141 0.7481; 0.3342 0.6691 0.7474; 0.6660 0.9977 0.9990; 0.8279 0.7550 0.9984", "Ti": "0.9994 0.4997 0.9967; 0.1643 0.7535 0.9958; 0.1677 0.7536 0.5008; 0.4989 0.2468 0.9972; 0.3342 0.6674 0.2438; 0.3339 0.4981 0.5018; 0.8368 0.4139 0.2496; 0.6688 0.6677 0.2486", "N": "0.9985 0.9997 0.1859; 0.1656 0.2469 0.1850; 0.0007 0.1669 0.4356; 0.1676 0.4187 0.4444; 0.9991 0.0017 0.6862; 0.1610 0.2512 0.6860; 0.0012 0.1674 0.9366; 0.1646 0.4174 0.9367; 0.9939 0.5038 0.1831; 0.1641 0.7498 0.1866; 0.0009 0.6656 0.4392; 0.1574 0.9112 0.4343; 0.9983 0.5000 0.6897; 0.1572 0.7539 0.6795; 0.0052 0.6607 0.9327; 0.1606 0.9122 0.9345; 0.3330 0.9985 0.1925; 0.5008 0.2494 0.1866; 0.3328 0.1725 0.4332; 0.5028 0.4170 0.4356; 0.3330 0.9935 0.6895; 0.5051 0.2480 0.6817; 0.3347 0.1732 0.9426; 0.4970 0.4159 0.9444; 0.3397 0.5048 0.1867; 0.5019 0.7495 0.1859; 0.3362 0.6676 0.4302; 0.5061 0.9138 0.4337; 0.3263 0.4988 0.6774; 0.5057 0.7501 0.6828; 0.3286 0.6679 0.9444; 0.5008 0.9120 0.9311; 0.6674 0.0010 0.1911; 0.8339 0.2511 0.1855; 0.6684 0.1675 0.4357; 0.8363 0.4158 0.4335; 0.6679 0.9994 0.6847; 0.8343 0.2494 0.6864; 0.6661 0.1739 0.9316; 0.8344 0.4163 0.9364; 0.6703 0.4984 0.1877; 0.8314 0.7505 0.1956; 0.6701 0.6647 0.4319; 0.8345 0.9176 0.4381; 0.6725 0.5031 0.6842; 0.8321 0.7515 0.6865; 0.6629 0.6613 0.9350; 0.8384 0.9194 0.9325"}}, "run_times": ["one phase's search with PET-MAD, and its r²SCAN+rVV10 relaxations in our DFT code, 2 runs (96 atoms): 137 to 184 s each on 8 vCPUs (AMD EPYC).", "one phase's r²SCAN+rVV10 relaxations in our DFT code as a clamped film, with starts and steps from PET-MAD (96 atoms): 134 s on 8 vCPUs (AMD EPYC).", "r²SCAN+rVV10 relaxations and responses to fields and strains, for 1 phase, in our DFT code (96 atoms): 8,436 s on 16 vCPUs (Intel Xeon).", "the phases relaxed again in r²SCAN, in our DFT code, with steps from PET-MAD (96 atoms): 108 s on 8 vCPUs (Intel Xeon).", "r²SCAN relaxations and responses to fields and strains, for 1 phase, in our DFT code (96 atoms): 1,585 s on 16 vCPUs (Intel Xeon).", "the phases relaxed again in PBEsol, in our DFT code, with steps from PET-MAD (96 atoms): 61 s on 8 vCPUs (Intel Xeon).", "PBEsol relaxations and responses to fields and strains, for 1 phase, in our DFT code (96 atoms): 1,759 s on 16 vCPUs (Intel Xeon 6975P-C).", "the phases relaxed again in LDA, in our DFT code, with steps from PET-MAD (96 atoms): 76 s on 8 vCPUs (AMD EPYC).", "LDA relaxations and responses to fields and strains, for 1 phase, in our DFT code (96 atoms): 2,380 s on 16 vCPUs (Intel Xeon).", "HSE06 single points in our DFT code, with a search for lower electronic states (96 atoms): 13 s on one H100."]}